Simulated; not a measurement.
{"formula": "NdMg12", "space_group": "I4/mmm", "property": "phonon spectrum", "method": {"name": "harmonic phonons by finite displacements in r²SCAN", "program": "Our DFT code for the forces and phonopy 4.13 for the interpolation, with our own scripts for the force constants and sums", "known_error": "In our tests on crystals that r²SCAN makes metals without moments, the entropy at 298 K was typically 2% from the measured one and at worst 13% too low (13 crystals), the highest optical frequency at Γ, without any longitudinal shift, typically 4% and at worst 14% (14), and the zone's boundary wasn't tested."}, "notes": ["The force constants are from frozen waves at 4 distinct wavevectors, on a superlattice that is at least 11 Å across.", "The electrons are smeared by 0.15 eV, which weakens any anomaly that comes from the Fermi surface.", "The sums over the modes are given whether or not the crystal survives to each temperature, and leave out anharmonicity, thermal expansion and the electrons' part.", "The sums also lack the part of the 4f electrons that are held in the core.", "The k-points can move a metal's low modes far: in our tests a denser mesh raised one by half in one metal, and made a large imaginary one real in another.", "An instability that the Fermi surface causes between the calculated wavevectors could be missed, as could a weak one to a uniform strain.", "The Debye temperature is that of a Debye spectrum with the same mean frequency, and can lie far from the usual one, which rests on the sound waves.", "The dispersion's lines are in the reciprocal axes of the conventional cell, and run from Γ up to the wave that doubles the primitive cell. A point with * is interpolated, which is least sure for the lowest branches, and can make a real mode imaginary.", "Wavevectors q are in the reciprocal axes of the conventional cell. After ≡ comes the shortest equivalent one.", "Our tests of these vibrations against measurement had no crystal with a partly filled 4f shell in the core.", "The remaining notes are on the crystal's structure and ground state.", "Nd is calculated as trivalent, with its 4f electrons held in the core, so their moment and levels are left out. Its PAW file is pslibrary's, regenerated with an added f projector that was set by agreement with VASP."], "values": {"has_imaginary_modes": false, "highest_frequency_cm-1": 356, "optical_frequencies_at_gamma_cm-1": [78, 92, 92, 106, 112, 115, 116, 122, 122, 130, 130, 144, 161, 161, 175, 190, 190, 191, 191, 194, 194, 195, 200, 220, 220, 221, 221, 221, 230, 250, 264, 273, 281, 281, 338, 338], "frequencies_at_zone_boundary_cm-1": {"q = (1/2, 1/2, 0)": [63, 71, 73, 80, 83, 87, 113, 113, 120, 122, 124, 127, 130, 136, 140, 153, 156, 158, 159, 164, 175, 177, 190, 202, 209, 212, 218, 225, 227, 234, 238, 249, 249, 257, 269, 270, 286, 337, 340], "q = (0, 0, 1) ≡ (1, 0, 0)": [68, 68, 73, 73, 77, 80, 94, 107, 120, 120, 125, 126, 136, 136, 150, 150, 152, 152, 178, 186, 190, 194, 196, 199, 201, 201, 212, 217, 217, 230, 234, 255, 255, 258, 258, 266, 289, 319, 356], "q = (1/2, 0, 1/2)": [68, 73, 74, 91, 100, 103, 118, 119, 120, 120, 125, 128, 131, 138, 149, 153, 159, 163, 169, 172, 188, 194, 198, 200, 201, 208, 217, 222, 223, 225, 227, 243, 250, 253, 266, 272, 300, 303, 319]}, "dispersion_cm-1": {"(ζ, 0, 0)": {"ζ = 0": [0, 0, 0, 78, 92, 92, 106, 112, 115, 116, 122, 122, 130, 130, 144, 161, 161, 175, 190, 190, 191, 191, 194, 194, 195, 200, 220, 220, 221, 221, 221, 230, 250, 264, 273, 281, 281, 338, 338], "ζ = 1/2*": [47, 51, 70, 79, 90, 91, 100, 116, 120, 121, 123, 124, 128, 133, 143, 148, 158, 161, 162, 176, 189, 194, 195, 197, 200, 213, 214, 215, 225, 230, 241, 242, 248, 259, 269, 272, 287, 329, 347], "ζ = 1": [68, 68, 73, 73, 77, 80, 94, 107, 120, 120, 125, 126, 136, 136, 150, 150, 152, 152, 178, 186, 190, 194, 196, 199, 201, 201, 212, 217, 217, 230, 234, 255, 255, 258, 258, 266, 289, 319, 356]}, "(ζ, ζ, 0)": {"ζ = 0": [0, 0, 0, 78, 92, 92, 106, 112, 115, 116, 122, 122, 130, 130, 144, 161, 161, 175, 190, 190, 191, 191, 194, 194, 195, 200, 220, 220, 221, 221, 221, 230, 250, 264, 273, 281, 281, 338, 338], "ζ = 1/4*": [39, 46, 57, 79, 92, 98, 100, 104, 117, 119, 123, 128, 128, 130, 146, 155, 157, 173, 175, 175, 180, 184, 190, 200, 202, 215, 218, 219, 224, 225, 232, 243, 247, 260, 271, 277, 284, 338, 339], "ζ = 1/2": [63, 71, 73, 80, 83, 87, 113, 113, 120, 122, 124, 127, 130, 136, 140, 153, 156, 158, 159, 164, 175, 177, 190, 202, 209, 212, 218, 225, 227, 234, 238, 249, 249, 257, 269, 270, 286, 337, 340]}, "(0, 0, ζ)": {"ζ = 0": [0, 0, 0, 78, 92, 92, 106, 112, 115, 116, 122, 122, 130, 130, 144, 161, 161, 175, 190, 190, 191, 191, 194, 194, 195, 200, 220, 220, 221, 221, 221, 230, 250, 264, 273, 281, 281, 338, 338], "ζ = 1/2*": [69, 71, 71, 95, 101, 101, 117, 117, 122, 122, 124, 132, 132, 132, 142, 155, 155, 169, 169, 170, 187, 194, 199, 206, 206, 208, 210, 211, 211, 226, 229, 243, 258, 258, 269, 275, 300, 300, 318], "ζ = 1": [68, 68, 73, 73, 77, 80, 94, 107, 120, 120, 125, 126, 136, 136, 150, 150, 152, 152, 178, 186, 190, 194, 196, 199, 201, 201, 212, 217, 217, 230, 234, 255, 255, 258, 258, 266, 289, 319, 356]}}, "density_of_states": {"bin_width_cm-1": 20, "percent_of_modes": [0, 0, 1, 6, 6, 9, 13, 9, 7, 9, 11, 8, 7, 5, 2, 2, 3, 1]}, "mean_frequency_cm-1": 178, "mean_frequency_by_element_cm-1": {"Nd": 75, "Mg": 187}, "debye_temperature_of_the_mean_frequency_K": 342, "widest_gap_cm-1": 0, "zero_point_energy_meV_per_atom": 33.1, "vibrational_free_energy_meV_per_atom": {"50 K": 33, "100 K": 30, "200 K": 12, "298 K": -16, "600 K": -144, "1000 K": -374}, "vibrational_entropy_J_per_K_mol_atoms": {"50 K": 2.6, "100 K": 9.9, "200 K": 22.8, "298 K": 31.8, "600 K": 48.6, "1000 K": 61.2}, "isochoric_heat_capacity_J_per_K_mol_atoms": {"50 K": 6.1, "100 K": 15.0, "200 K": 21.5, "298 K": 23.3, "600 K": 24.5, "1000 K": 24.8}, "isochoric_specific_heat_at_298_K_J_per_g_K": 0.694, "mean_on_site_force_constant_N_per_m": {"Nd": 52, "Mg": 56}, "rms_displacement_along_one_axis_at_298_K_Å": {"Nd": 0.103, "Mg": 0.12}, "rms_displacement_along_one_axis_at_0_K_Å": {"Nd": 0.041, "Mg": 0.066}, "rms_displacement_by_axis_at_298_K_Å": {"Nd": {"c": 0.105, "perpendicular to c": 0.102}, "Mg": {"c": 0.124, "perpendicular to c": 0.118}}}, "structure": {"cell": {"a": 10.266, "c": 5.89}, "sites": [["Nd", "2a", 0, 0, 0], ["Mg", "8f", 0.25, 0.25, 0.25], ["Mg", "8i", 0.3518, 0, 0], ["Mg", "8j", 0.2873, 0.5, 0]], "relaxed_in": "r²SCAN", "starting_structure": "a measured one from the Crystallography Open Database"}, "ground_state": {"method": "r²SCAN", "program": "our DFT code", "energy_above_hull_meV_per_atom": 0, "magnetic_order_without_4f_moments": "none"}, "notes_on_the_results": {"notes": ["The zone's boundary is listed only where a wave doubles the cell. The softest mode there has 50% of its kinetic energy on Nd and 50% on Mg, and moves the atoms mostly along c.", "The spectrum has no gap wider than 6 cm⁻¹."]}, "run_times": {"this_property": ["Our DFT code, r²SCAN single point (13 atoms, 360 k-points): 56 s on 4 vCPUs (Intel Xeon).", "Our DFT code, r²SCAN single point, 33 runs: from 35 s (13 atoms, 360 k-points) to 5.0 min (26 atoms, 180 k-points) on 16 vCPUs, summing to 91 min.", "phonopy, phonon spectrum and thermal properties from given force constants (13 atoms): 2 s on 4 vCPUs (AMD EPYC).", "phonopy, phonon density of states from given force constants (13 atoms): 2 s on 4 vCPUs (AMD EPYC).", "phonopy, phonon dispersion from given force constants (13 atoms): 1 s on 4 vCPUs (AMD EPYC).", "Together these used 24 vCPU-hours."]}}